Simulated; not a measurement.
{"formula": "Sr2UNpO6", "space_group": "P2_1/c", "property": "refractive index and optical absorption", "method": {"name": "r²SCAN+U by independent particles, moved to HSE06's gap, without excitons, local fields, phonons or spin–orbit coupling", "program": "dft", "known_error": "We have no test on magnets, and in our tests on 54 other crystals with direct gaps over 1.2 eV, it missed the refractive index measured below the gap by 3% on average."}, "notes": ["Spin–orbit coupling, which is left out, splits a partly filled f shell, and may change the gap and this spectrum markedly.", "The onsets share the error of HSE06's gap. We have no test on such magnets, and in our tests on four magnetic dioxides of actinides HSE06 missed the measured gap by 0.3 eV on average.", "The remaining notes are on the crystal's structure and ground state.", "A partly filled 5f shell has several states in r²SCAN, and a calculation can end in one that is up to 0.1 eV per atom above the lowest, with another gap and another ranking of the magnetic orders.", "The ground state's moments on uranium and neptunium are the spins alone, without the orbital moments that spin–orbit coupling brings. The real moments on uranium and neptunium, and their order, may be quite different, or they may vanish.", "r²SCAN puts the filled 5f levels of neptunium too high and the empty ones too low, so the real gap may be much wider than r²SCAN's, as it was by 1.5 to 2 eV in our tests of three dioxides.", "r²SCAN+U can choose the wrong magnetic order, or give one to a crystal that really has none."], "values": {"refractive_index_at_long_wavelengths": 2.05, "electronic_permittivity": 4.19, "refractive_index_at_589_nm": 2.16, "refractive_index_at_589_nm_by_polarisation": {"at 24° from c": 2.15, "along b": 2.16, "at 11° from a": 2.18}, "birefringence_at_long_wavelengths": 0.024, "birefringence_at_589_nm": 0.027, "abbe_number": null, "onset_of_direct_absorption_at_1_per_μm_eV": 2.42, "onset_above_band_gap_eV": 0.22, "onset_of_direct_absorption_at_10_per_μm_eV": 2.85, "direct_absorption_at_589_nm_per_μm": 0, "efficiency_of_an_ideal_solar_cell_0.5_μm_thick_by_direct_absorption_percent": 13.4}, "structure": {"cell": {"a": 6.005, "b": 6.185, "c": 10.49, "beta": 124.78}, "sites": [["Sr", "4e", 0.2351, 0.0465, 0.7476], ["U", "2a", 0, 0, 0], ["Np", "2d", 0.5, 0, 0.5], ["O", "4e", 0.144, 0.2004, 0.4454], ["O", "4e", 0.2367, 0.7041, 0.4385], ["O", "4e", 0.3598, 0.0481, 0.2519]], "relaxed_in": "r²SCAN+U (U = 1 eV on uranium)", "starting_structure": "a calculated one from the Alexandria database"}, "ground_state": {"method": "r²SCAN+U", "program": "dft", "energy_above_hull_meV_per_atom": 10, "magnetic_order": "ferromagnetic"}, "notes_on_the_results": {"notes": ["Every transition is moved up by 1.23 eV, which makes the least direct gap 2.19 eV, as in HSE06. That is also its band gap.", "The transition across r²SCAN+U's least direct gap, at Γ, is forbidden or nearly so: its Kane energy 2|p|²/m is under 0.01 eV. No transition at that point up to 3.0 eV higher has a mean Kane energy of 1 eV.", "Some polarisation reaches 1 per μm at 2.36 eV, and at 2.47 eV all of them do, a spread of 0.11 eV. The first polarisation lies nearly perpendicular to the ab plane and the last along b, 90° apart.", "Up to 9 eV, the mean ε₂, smoothed by 0.1 eV, has peaks of 1.3 at 2.8 eV and 0.87 at 4.1 eV.", "The mean index rises by 0.2367 from 656 to 486 nm, for an Abbe number of 4.9, which doesn't count, since the crystal absorbs at or near those wavelengths.", "Sunlight (AM1.5G) offers 10.7 mA/cm² above the band gap of 2.19 eV, of which a film 500 nm thick on a mirror, with no reflection at its front, absorbs 7.7. With only the radiative loss of a perfect absorber with that gap, a film's efficiency would be 13.4%. That is as uncertain as the absorption near the edge.", "The shift exceeds the gap that it corrects, so the strength of the absorption near the edge is uncertain. Where that absorption is strong, the index is uncertain too, even at long wavelengths. In a magnet one shift for all transitions is crude, and those within an ion's own shell, which colour many such crystals, are missing. With uranium and Np, spin–orbit coupling could lower the edge by anything from almost nothing to about 1.2 eV, and no value from this spectrum is corrected for that. If p, d or f levels of uranium and Np form a band edge, spin–orbit coupling mixes them, which can brighten a weak or forbidden transition, though not one that parity forbids, and can shrink the spread between polarisations. r²SCAN+U misplaces the f levels of uranium and Np, so the transitions from or to them are unreliable."]}, "run_times": {"this_property": ["HSE06 single point with band energies, 2 runs (20 atoms, 24 k-points, bands at 4 k-points, spin-polarised): 12 to 17 min each on 16 vCPUs (Intel Xeon).", "PBEsol+U single point, 2 runs (20 atoms, 8 k-points, spin-polarised): 34 s to 2.7 min each on 4 vCPUs (Intel Xeon).", "PBEsol+U search for the lowest filling of the orbitals (20 atoms, 8 k-points, spin-polarised, light settings): 4.2 min on 4 vCPUs (Intel Xeon).", "r²SCAN+U single point with independent-particle optics, 2 runs (20 atoms, 120 k-points, spin-polarised): 2.3 min (1 k-point for the optics, 95 empty bands) and 17 min (134 empty bands, k·p interpolation between the k-points) on 16 vCPUs.", "Together these used 13 vCPU-hours."]}}